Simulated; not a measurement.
{"formula": "Sr3Pt8Bi", "space_group": "R3m", "property": "relaxed structure and formation energy", "method": {"name": "r²SCAN", "program": "dft", "known_error": "On alloys and other crystals with few anions or none in our tests, it missed measured formation enthalpies by 0.05 eV per atom and volumes by 1.5% on average. Its competing phases and elements may have used any of our builds. Put on one zero, their energies agreed within 0.13 meV per atom in nine of ten, but about one magnetic run in fifty ended in another state."}, "notes": ["The values with spin–orbit coupling rest on a further run, with no atom moved. All the others leave it out. In our tests on four compounds of Pb, formation energies lay 0.12 eV per atom below measured enthalpies on average without the coupling, and 0.03 below with it.", "The hull is built from a list of measured and predicted phases of these elements, in the same method. Most of those were relaxed by a learned potential and then loosely by DFT, which in a few left the potential's cell as it was.", "In our tests the cohesive energies of 22 transition metals missed by 0.4 eV per atom on average, and a compound carries its elements' errors in proportion.", "Without spin–orbit coupling, which lowers free atoms of Tl, Pb, Bi and Po, the cohesive energy is too high.", "The states at the Fermi level are averaged over about 0.1 eV.", "A label such as Sr1 counts that element's sites, in the structure's order.", "The formation energy is relative to fcc Sr (ferromagnetic in r²SCAN, unlike the real metal; the moments lower that metal by about 8 meV per Sr atom), fcc Pt and rhombohedral Bi.", "Our list of phases has no other structure of this formula, so none was compared."], "structure": {"cell": {"a": 5.538, "c": 26.852}, "sites": [["Sr", "3a", 0, 0, 0], ["Sr", "3a", 0, 0, 0.1275], ["Sr", "3a", 0, 0, 0.5089], ["Pt", "3a", 0, 0, 0.3128], ["Pt", "3a", 0, 0, 0.8144], ["Pt", "9b", 0.1652, 0.8348, 0.3983], ["Pt", "9b", 0.1661, 0.8339, 0.8974], ["Bi", "3a", 0, 0, 0.6404]], "relaxed_in": "r²SCAN", "before_relaxation": {"source": "a calculated one from the Alexandria database", "space_group": "R3m", "cell": {"a": 5.581, "c": 26.991}, "sites": [["Sr", "3a", 0, 0, 0], ["Sr", "3a", 0, 0, 0.127], ["Sr", "3a", 0, 0, 0.5067], ["Pt", "3a", 0, 0, 0.313], ["Pt", "3a", 0, 0, 0.8139], ["Pt", "9b", 0.166, 0.834, 0.3972], ["Pt", "9b", 0.166, 0.834, 0.8974], ["Bi", "3a", 0, 0, 0.6361]]}}, "values": {"formation_energy_eV_per_atom": -0.74, "energy_above_hull_meV_per_atom": 40, "cohesive_energy_eV_per_atom": 5.17, "band_gap_eV": 0.0, "states_at_fermi_level_per_eV_per_atom": 0.53, "unenhanced_sommerfeld_coefficient_mJ_per_K2_per_mol_of_atoms": 1.25, "density_g_per_cm3": 14.2, "volume_Å3_per_atom": 19.81, "magnetic_order": "none", "formation_energy_with_spin_orbit_eV_per_atom": -0.693, "band_gap_with_spin_orbit_eV": 0.0, "states_at_fermi_level_with_spin_orbit_per_eV_per_atom": 0.51, "dimensions_of_bonding": 3, "is_polar": true, "nearest_neighbours_Å": {"Pt–Pt": 2.73, "Pt–Bi": 2.93, "Sr–Pt": 3.14}, "neighbours": {"Sr1": "12 Pt (3 at 3.18, 3 at 3.24 and 6 at 3.27 Å), 3 Bi at 3.27 Å and 1 Sr at 3.42 Å", "Sr2": "12 Pt (3 at 3.20 and 9 at 3.24 Å) and 4 Sr (1 at 3.42 and 3 at 3.45 Å)", "Sr3": "12 Pt (6 at 3.14, 3 at 3.28 and 3 at 3.37 Å), 3 Sr at 3.45 Å and 1 Bi at 3.53 Å", "Pt1": "6 Pt (3 at 2.73 and 3 at 2.79 Å), 3 Bi at 3.20 Å and 3 Sr at 3.24 Å [icosahedron]", "Pt2": "6 Pt (3 at 2.74 and 3 at 2.75 Å) and 6 Sr (3 at 3.24 and 3 at 3.28 Å) [icosahedron]", "Pt3": "6 Pt (2 at 2.74, 1 at 2.75 and 3 at 2.79 Å), 1 Bi at 2.93 Å and 5 Sr (2 at 3.24, 2 at 3.27 and 1 at 3.37 Å) [icosahedron]", "Pt4": "6 Pt at 2.73 to 2.78 Å, 4 Sr (2 at 3.14, 1 at 3.18 and 1 at 3.20 Å) and 2 Bi at 3.45 Å [icosahedron]", "Bi": "12 Pt (3 at 2.93, 3 at 3.20 and 6 at 3.45 Å) and 4 Sr (3 at 3.27 and 1 at 3.53 Å)"}, "lowest_mixture_of_other_formulas": [{"formula": "SrPt3", "space_group": "R-3m", "share_of_atoms": 0.5, "formation_energy_eV_per_atom": -0.782, "structure_is_from": "OQMD"}, {"formula": "SrPt2", "space_group": "Fd-3m", "share_of_atoms": 0.375, "formation_energy_eV_per_atom": -0.946, "structure_is_from": "the Materials Project"}, {"formula": "PtBi2", "space_group": "Pbca", "share_of_atoms": 0.125, "formation_energy_eV_per_atom": -0.276, "structure_is_from": "the Materials Project"}], "energy_above_that_mixture_meV_per_atom": 40}, "notes_on_the_results": {"notes": ["DFT reaches this structure both by itself and after a learned potential has taken the relaxation's first steps. No distortion of lower symmetry was looked for, except any that an order of spins or orbitals brings, so the crystal may be unstable against one.", "No lower state came from starting with parallel spins."]}, "run_times": {"relaxation_and_ground_state": ["The learned potential PET-MAD, first guess at the structure, which DFT may not use (12 atoms): 15 s on 4 vCPUs (AMD EPYC).", "r²SCAN single point, 6 runs (12 atoms): from 13 s (32 k-points, spin-polarised) to 33 s (196 k-points, spin-polarised, light settings) on 4 vCPUs (AMD EPYC), summing to 2.3 min.", "r²SCAN relaxation (12 atoms, 196 k-points, 6 steps): 18 s on 16 vCPUs (AMD EPYC).", "r²SCAN relaxation (12 atoms, 64 k-points, 5 steps): 23 s on 4 vCPUs (AMD EPYC).", "r²SCAN single point with band energies (12 atoms, 196 k-points, bands at 98 k-points): 17 s on 16 vCPUs (AMD EPYC).", "r²SCAN single point with density of states (12 atoms, 108 k-points, 864-point k-mesh for the density of states): 17 s on 16 vCPUs (AMD EPYC).", "r²SCAN+SOC single point with density of states (12 atoms, 108 k-points, 864-point k-mesh for the density of states): 36 s on 16 vCPUs (AMD EPYC).", "Together these used 35 vCPU-minutes."]}}